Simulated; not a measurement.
{"formula": "YPd6Cu5", "space_group": "Cmmm", "property": "orbital make-up of the electronic states", "method": {"name": "r²SCAN, with Löwdin's projections of the states", "program": "our DFT code", "known_error": "In our tests on 61 crystals, our DFT code and VASP agreed within 0.05 eV on a centre and 1 point on a share nine times in ten, but another choice of orbitals often changes a share by 10 to 60% of itself, and typically moves a centre by 0.1 eV, or by 0.3 for an early metal's d and 0.7 for a metal's p."}, "notes": ["Our DFT code projects the states on free atoms' orbitals, made orthogonal by Löwdin's method, and our own script averages over energy, so counts and shares are approximate.", "A shell's centre is the mean energy of the middle 80% of its filled states, over all its element's atoms, and its marks are the means around their 10% and 90% points. Its count includes its share of the bonds, so a formally empty shell has one too.", "Energies are from the Fermi level, and states are counted down to −12 eV, or −17 for Y 4d. A shell may have gaps between its marks, so its centre is a mean and needn't be a level. Weight in a distant band can pull a mark far out, and the centre too.", "Densities of states are of both spins, and are converged to about 5%, except beside narrow peaks and in dips. Those at the Fermi level are averaged over about 0.1 eV, so beside a steep edge they take in its tail.", "The d shell of Y is wide enough to take in part of the neighbours' states, so its weight in the filled states and at the Fermi level can be too high."], "caution": "Some of these results are doubtful; see the notes after them.", "values": {"filled_shells": {"Y 4d": {"electrons_per_atom": 2.1, "centre_eV": -3.02, "lower_mark_eV": -4.9, "upper_mark_eV": -0.8}, "Pd 4d": {"electrons_per_atom": 9.4, "centre_eV": -2.76, "lower_mark_eV": -4.5, "upper_mark_eV": -0.9}, "Cu 3d": {"electrons_per_atom": 9.8, "centre_eV": -2.21, "lower_mark_eV": -3.8, "upper_mark_eV": -1.0}}, "states_at_the_fermi_level_per_eV_per_atom": 0.24, "mean_states_per_eV_per_atom_in_ranges_from_the_fermi_level": {"−1.5 to 0 eV": 1.53, "−0.3 to 0 eV": 0.34, "0 to 0.3 eV": 0.23, "0 to 1.5 eV": 0.25}, "shares_at_the_fermi_level_percent": {"Pd 4d": 29, "Cu 3d": 20, "Y 4d": 9, "the rest": 43}, "states_at_the_fermi_level_per_eV_per_atom_of_its_element": {"Y 4d": 0.25, "Pd 4d": 0.14, "Cu 3d": 0.11}}, "structure": {"cell": {"a": 4.064, "b": 12.148, "c": 6.997}, "sites": [["Y", "2a", 0, 0, 0], ["Pd", "4l", 0, 0.5, 0.2691], ["Pd", "8n", 0, 0.171, 0.2649], ["Cu", "2d", 0, 0, 0.5], ["Cu", "4i", 0, 0.3215, 0], ["Cu", "4j", 0, 0.3363, 0.5]], "relaxed_in": "r²SCAN", "starting_structure": "a calculated one from the Alexandria database"}, "ground_state": {"method": "r²SCAN", "program": "our DFT code", "energy_above_hull_meV_per_atom": 56, "magnetic_order": "none"}, "notes_on_the_results": {"notes": ["Within 1.5 eV of the Fermi level the density of states, per eV and atom and averaged over about 0.1 eV, is highest (2.90) at −1.40 eV. Within 1.5 eV of the Fermi level it is lowest (0.22) at +0.10 eV.", "The rest of the states lies in shells that aren't named, such as most elements' outer s, or in no orbital, as between the atoms. At the Fermi level it is so large that the named shells are a poor description. Most metals' empty p shells aren't projected on, so their neighbours' counts and shares take in part of that weight."]}, "run_times": {"this_property": ["Our DFT code, r²SCAN single point with density of states (12 atoms, 405 k-points, 2,890-point k-mesh for the density of states): 63 s on 16 vCPUs (AMD EPYC)."]}}